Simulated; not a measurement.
{"formula": "ZnSiP", "space_group": "C2/m", "property": "Bader charges", "method": {"name": "r²SCAN, with Bader's analysis of the density", "program": "our DFT code", "known_error": "In our tests on over 100 crystals, our DFT code's and VASP's mean charges of an element differed by 0.01 e in the median, and by about 0.3 e at most, in perchlorates, where our DFT code's match a calculation with all the electrons."}, "notes": ["A Bader charge is not an oxidation state: in a salt it's usually smaller, and in an alloy it also counts how the atoms share the space.", "Our own script averages the atoms' charges, and gives any maximum of the density on a bond between two like atoms of a non-metal or metalloid to those atoms.", "Electrons between the atoms, as in an electride, count as an atom's unless the density has a maximum there."], "caution": "The crystal's structure or ground state is in some doubt; see the notes after the results.", "structure": {"cell": {"a": 6.875, "b": 3.97, "c": 8.817, "beta": 108}, "sites": [["Zn", "4i", 0.166, 0, 0.3631], ["Si", "4i", 0.3151, 0, 0.955], ["P", "4i", 0.1859, 0, 0.6851]], "relaxed_in": "r²SCAN", "starting_structure": "a calculated one from the Alexandria database"}, "values": {"mean_charges_e": {"Zn": 0.65, "Si": 0.5, "P": -1.16}, "mean_basin_volumes_Å3": {"Zn": 14.5, "Si": 18.0, "P": 24.8}}, "ground_state": {"method": "r²SCAN", "program": "our DFT code", "energy_above_hull_meV_per_atom": 67, "magnetic_order": "none"}, "notes_on_the_results": {"notes": ["The remaining notes are on the crystal's structure and ground state.", "The ground state's bands, in r²SCAN, touch or overlap only slightly, and that functional can close a real gap."]}, "run_times": {"this_property": ["Our DFT code, r²SCAN single point with Bader charges (6 atoms, 768 k-points): 21 s on 4 vCPUs (AMD EPYC)."]}}